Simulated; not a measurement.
{"formula": "RaCuAs", "space_group": "P6_3/mmc", "property": "relaxed structure and formation energy", "method": {"name": "r²SCAN+rVV10", "program": "dft", "known_error": "On compounds with a large volume per atom in our tests, it missed measured formation enthalpies by 0.06 eV per atom and volumes by 1.7% on average."}, "notes": ["A learned potential took the relaxation's first steps, and DFT finished it. No distortion of lower symmetry was looked for, except any that an order of spins or orbitals brings, so the crystal may be unstable against one.", "The values with spin–orbit coupling rest on a further run, with no atom moved. All the others leave it out.", "The hull is built from a list of measured and predicted phases of these elements, in the same method. Most of those were relaxed by a learned potential and then loosely by DFT, which in a few left the potential's cell as it was.", "In our tests the cohesive energies of 22 transition metals missed by 0.4 eV per atom on average, and a compound carries its elements' errors in proportion.", "The states at the Fermi level are averaged over about 0.1 eV.", "The formation energy is relative to bcc Ra, fcc Cu and grey As.", "Our list of phases has no other structure of this formula, so none was compared.", "Nearly all the compounds of Ra from which the hull is built are copies of like elements' compounds, so a missing competing phase is likelier than usual.", "Radium has no stable isotope, so this crystal is radioactive."], "structure": {"cell": {"a": 4.366, "c": 9.55}, "sites": [["Ra", "2a", 0, 0, 0], ["Cu", "2c", "1/3", "2/3", 0.25], ["As", "2d", "1/3", "2/3", 0.75]], "relaxed_in": "r²SCAN+rVV10", "before_relaxation": {"source": "a guess, made by putting other elements into another crystal's structure, with its cell estimated from like compounds, by learned potentials and a fit to DFT's volumes", "space_group": "P6_3/mmc", "cell": {"a": 4.393, "c": 9.639}, "sites": [["Ra", "2a", 0, 0, 0], ["Cu", "2c", "1/3", "2/3", 0.25], ["As", "2d", "1/3", "2/3", 0.75]]}}, "values": {"formation_energy_eV_per_atom": -0.782, "energy_above_hull_meV_per_atom": 0, "cohesive_energy_eV_per_atom": 3.74, "band_gap_eV": 0.0, "states_at_fermi_level_per_eV_per_atom": 0.07, "unenhanced_sommerfeld_coefficient_mJ_per_K2_per_mol_of_atoms": 0.15, "density_g_per_cm3": 7.68, "volume_Å3_per_atom": 26.28, "magnetic_order": "none", "formation_energy_with_spin_orbit_eV_per_atom": -0.787, "band_gap_with_spin_orbit_eV": 0.0, "states_at_fermi_level_with_spin_orbit_per_eV_per_atom": 0.06, "dimensions_of_bonding": 3, "is_polar": false, "nearest_neighbours_Å": {"Cu–As": 2.52, "Ra–Cu": 3.47}, "neighbours": {"Ra": "6 Cu at 3.47 Å and 6 As at 3.47 Å [RaAs₆ octahedron, angles 78 to 102°]", "Cu": "3 As at 2.52 Å and 6 Ra at 3.47 Å [CuAs₃ trigonal plane]", "As": "3 Cu at 2.52 Å and 6 Ra at 3.47 Å [AsCu₃Ra₆ tricapped trigonal prism]"}, "lowest_mixture_of_other_formulas": [{"formula": "Ra5As4", "space_group": "Cmce", "share_of_atoms": 0.375, "formation_energy_eV_per_atom": -1.208, "structure_is_by_analogy": true}, {"formula": "Cu", "share_of_atoms": 0.333}, {"formula": "Ra3As4", "space_group": "Fdd2", "share_of_atoms": 0.292, "formation_energy_eV_per_atom": -1.081, "structure_is_by_analogy": true}], "energy_above_that_mixture_meV_per_atom": -14}, "notes_on_the_results": {"notes": ["Through its 6 As, Ra shares faces with 2 Ra, edges with 6 Ra and 6 Cu, and corners with 12 Ra (Ra–As–Ra 137°) and 6 Cu. Through its 3 As, Cu shares edges with 6 Ra, and corners with 6 Ra and 6 Cu (Cu–As–Cu 120°).", "The relaxed crystal is itself among the listed phases, one built by analogy with a form of BaCuAs.", "No lower state came from starting with parallel spins.", "It has no gap, as the valence and conduction bands overlap, by at least 0.24 eV.", "With spin–orbit coupling it has no gap, as the valence and conduction bands overlap by at least 0.26 eV. Without it there is none, as they overlap by at least 0.24 eV. The two overlaps come from different k-points, so a change in them needn't all be the coupling's."]}, "run_times": {"relaxation_and_ground_state": ["The learned potential PET-MAD, first guess at the structure, which DFT may not use (6 atoms): 9 s on 4 vCPUs (AMD EPYC).", "r²SCAN+rVV10 single point, 5 runs (6 atoms): from 15 s (256 k-points, light settings) to 40 s (256 k-points, spin-polarised, light settings) on 4 vCPUs (Intel Xeon), summing to 2.7 min.", "r²SCAN+rVV10 relaxation (6 atoms, 324 k-points, 4 steps): 63 s on 4 vCPUs (Intel Xeon).", "r²SCAN+rVV10 single point with band energies, 3 runs (6 atoms, 324 k-points): from 27 s (bands at 10 k-points) to 38 s (bands at 128 k-points) on 4 vCPUs (Intel Xeon), summing to 94 s.", "r²SCAN+rVV10 single point with band energies (6 atoms, 324 k-points, bands at 360 k-points): 30 s on 16 vCPUs (Intel Xeon).", "r²SCAN+rVV10 single point with density of states (6 atoms, 147 k-points, 1,176-point k-mesh for the density of states): 24 s on 4 vCPUs (Intel Xeon).", "r²SCAN+rVV10+SOC single point with density of states (6 atoms, 147 k-points, 1,176-point k-mesh for the density of states): 53 s on 16 vCPUs (Intel Xeon).", "r²SCAN+rVV10+SOC single point with band energies (6 atoms, 147 k-points, bands at 9 k-points): 41 s on 16 vCPUs (Intel Xeon).", "Together these used 56 vCPU-minutes."]}}